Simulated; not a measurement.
{"formula": "Hf2BSb", "space_group": "P6_3/mmc", "property": "electric field gradients and quadrupole couplings", "method": {"name": "r²SCAN", "program": "dft", "known_error": "In our tests on 74 crystals, 83 quadrupole couplings of various elements lay typically 10% from the measured ones, and within 25% four times in five, though small ones can be far off."}, "notes": ["The gradients are for atoms at rest. Vzz is the tensor's principal value of largest size. A coupling is the size of eQVzz/h, for the isotope's tabulated quadrupole moment Q (Stone, IAEA, INDC(NDS)-0833, 2021).", "Spin–orbit coupling is left out, which can move the gradients at and beside Hf and Sb. In our tests it moved some heavy elements' by next to nothing, and Bi's in Bi₂Se₃ by over half."], "caution": "Some of these results are doubtful; see the notes after them.", "structure": {"cell": {"a": 3.512, "c": 13.801}, "sites": [["Hf", "4f", "1/3", "2/3", 0.5907], ["B", "2a", 0, 0, 0], ["Sb", "2c", "1/3", "2/3", 0.25]], "relaxed_in": "r²SCAN", "starting_structure": "a calculated one from the Open Quantum Materials Database"}, "values": {"sites": {"Hf": {"Vzz_1e21_V_per_m2": 3.51, "asymmetry": 0.0, "isotope": "177Hf", "quadrupole_coupling_size_MHz": 286, "highest_NQR_line_MHz": 61.4}, "B": {"Vzz_1e21_V_per_m2": -0.01}, "Sb": {"Vzz_1e21_V_per_m2": -23.0, "asymmetry": 0.0, "Vzz_axis": "along c", "isotope": "121Sb", "quadrupole_coupling_size_MHz": 301, "highest_NQR_line_MHz": 90.4}}}, "ground_state": {"method": "r²SCAN", "program": "dft", "energy_above_hull_meV_per_atom": 69, "magnetic_order": "none"}, "notes_on_the_results": {"notes": ["By Löwdin's projections, Sb's p orbital along the axis of Vzz holds 1.32 electrons, and the two across it 1.11 each on average. These counts move charge from anions to cations, so they compare only between sites with like neighbours, and to about 0.03 electron. In our tests such counts followed large changes of a gradient, but not always those of about 10%.", "At Hf and B, a coarser mesh of k-points may change the gradient by up to a quarter, or by 0.04 × 10²¹ V/m² where it is small.", "At B the asymmetry comes out as 0.00, and 11B's coupling and highest NQR line as 0.012 and 0.006 MHz. Only Vzz is given as a value, and it shows only that the gradient is near zero, since in a metal so small a one may be mostly the k-mesh's noise."]}, "run_times": {"this_property": ["r²SCAN single point with electric field gradients (8 atoms, 3,174 k-points): 13 s on 16 vCPUs (AMD EPYC).", "r²SCAN single point with electric field gradients (8 atoms, 1,620 k-points): 13 s on 4 vCPUs (AMD EPYC).", "r²SCAN single point (8 atoms, 784 k-points): 12 s on 4 vCPUs (AMD EPYC).", "Together these used 5.1 vCPU-minutes."]}}